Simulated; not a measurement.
{"formula": "La2GaN3", "space_group": "C2/c", "property": "pair of antisites", "of": {"defect": "Ga and La on each other's sites", "ends_as": "another defect, in which an exchanged atom lies far from the site that it was given", "charge": 0}, "method": {"name": "r²SCAN supercell, relaxed in a fixed cell", "program": "dft", "known_error": "It wasn't checked against measurement; in our tests larger cells changed it by up to 0.52 eV, and may change it by more where the two atoms aren't neighbours or leave their sites."}, "notes": ["Two nearby atoms of unlike elements, from among Ga and La, were exchanged in a supercell of 72 atoms that repeats every 10.2 Å, and all atoms were relaxed in the fixed cell.", "Only the neutral defect was calculated, though in a crystal with a gap a charged one may cost less.", "An element's sites are numbered in the order in which the structure lists them.", "The remaining notes are on the crystal's structure and ground state.", "The gap in r²SCAN is typically 20 to 30% too narrow, by our tests."], "caution": "Some of these results are doubtful; see the notes after them.", "values": {"energy_to_exchange_two_nearby_atoms_eV": 4.1}, "structure": {"cell": {"a": 5.714, "b": 10.932, "c": 11.993, "beta": 93.48}, "sites": [["La", "8f", 0.2391, 0.1053, 0.4252], ["La", "8f", 0.2395, 0.2068, 0.8491], ["Ga", "8f", 0.2308, 0.4985, 0.3372], ["N", "4e", 0, 0.5982, 0.25], ["N", "4e", 0, 0.9926, 0.25], ["N", "8f", 0.1741, 0.3229, 0.3703], ["N", "8f", 0.2176, 0.1005, 0.0286]], "relaxed_in": "r²SCAN", "starting_structure": "a calculated one from the Materials Project"}, "ground_state": {"method": "r²SCAN", "program": "dft", "energy_above_hull_meV_per_atom": 0, "magnetic_order": "none"}, "notes_on_the_results": {"notes": ["The cheapest pair is Ga–La2 (3.18 Å), whose exchange takes 4.10 eV.", "The exchanged Ga ends 1.1 Å from the site that it was given, so the energy is that of what the swap turns into, and not of a plain pair of antisites. The distances that shorten by 0.4 Å or more, to under 3.6 Å, are 1 Ga–La from 3.74 to 3.05 Å, 1 Ga–La from 3.59 to 3.11 Å, 2 Ga–N from 2.48 to 1.88 Å, 1 Ga–N from 2.57 to 1.92 Å, 1 Ga–La from 4.06 to 3.31 Å, 2 La–N from 3.82 to 2.89 Å and 3 more, which may include new bonds. In all, 1 Ga, 1 La and 1 N move by 0.7 to 1.1 Å.", "The crystal's gap in r²SCAN is 2.08 eV, and the swap leaves no level deep in it, and no free electrons or holes. Its empty levels lie down to about 0.2 eV under the conduction band.", "A learned potential (PET-OMat) gave DFT its first guesses, and found no other low minimum by pushing the atoms around this pair, leaving aside any in which it goes back. Also relaxed: Ga–La1 (3.06 Å) from its first guess, 0.21 eV higher; Ga–La2 (3.23 Å), 0.37 eV higher; Ga–La1 (3.06 Å) from a pushed guess, 0.43 eV higher; Ga–La2 (3.60 Å), 0.67 eV higher; Ga–La1 (3.28 Å), 0.76 eV higher. Further pairs were relaxed only with that potential, which puts Ga–La1 (3.25 Å) and Ga–La1 (3.37 Å) higher, though it can misrank them."]}, "run_times": {"this_property": ["The learned potential PET-OMat, relaxations of a supercell with an antisite pair (72 atoms, 7 defect positions): 72 s on 16 vCPUs (AMD EPYC).", "r²SCAN relaxation in a fixed cell, 7 runs (72 atoms, 9 k-points): from 40 s (5 steps) to 50 s (6 steps) on 16 vCPUs (AMD EPYC), summing to 5.2 min.", "r²SCAN single point, 13 runs (72 atoms): from 46 s to 60 s (both of those: 9 k-points, spin-polarised) on 16 vCPUs (AMD EPYC), summing to 11 min.", "r²SCAN single point (24 atoms, 54 k-points): 16 s on 16 vCPUs (Intel Xeon).", "r²SCAN single point (24 atoms, 27 k-points): 21 s on 4 vCPUs (AMD EPYC 9R45).", "Together these used 4.8 vCPU-hours.", "Its runs, timed or not, include those on the perfect crystal."]}}